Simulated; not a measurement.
{"formula": "CoNi4Rh4", "space_group": "I4/mmm", "property": "relaxed structure and formation energy", "method": {"name": "r²SCAN", "program": "dft", "known_error": "On magnetic metals in our tests, it missed measured formation enthalpies by 0.08 eV per atom and volumes by 2% on average. Its competing phases and elements may have used any of our builds. Put on one zero, their energies agreed within 0.13 meV per atom in nine of ten, but about one magnetic run in fifty ended in another state."}, "notes": ["A learned potential took the relaxation's first steps, and DFT finished it. No distortion of lower symmetry was looked for, except any that an order of spins or orbitals brings, so the crystal may be unstable against one.", "The hull is built from a list of measured and predicted phases of these elements, in the same method. Most of those were relaxed by a learned potential and then loosely by DFT, which in a few left the potential's cell as it was.", "In our tests the cohesive energies of 22 transition metals missed by 0.4 eV per atom on average, and a compound carries its elements' errors in proportion.", "The states at the Fermi level are averaged over about 0.1 eV.", "The formation energy is relative to ferromagnetic fcc Co (lower in r²SCAN than its usual form), ferromagnetic fcc Ni and fcc Rh.", "Our list of phases has no other structure of this formula, so none was compared.", "r²SCAN puts the magnetic metals Cr, Fe and Co too low in energy beside many of their compounds, so one that has been made can seem unstable, most of all where that element is among its competing phases. In our tests, the formation energies of CoSb, Co₂P, Zr₂Co, HfCo₂, FeGe, FeSi and Cr₃Si lay about 0.1 to 0.2 eV per atom above measured ones, but those of Pt's alloys with Cr or Fe (CrPt₃, FePt, FePt₃ and Fe₃Pt) lay about as far below.", "The calculation leaves out spin–orbit coupling, which is strong on Rh, and can change or remove the moments, and with them the order and any gap.", "r²SCAN can give a metal moments that are too large, or that the real one lacks, and can choose the wrong order."], "values": {"formation_energy_eV_per_atom": 0.015, "energy_above_hull_meV_per_atom": 22, "cohesive_energy_eV_per_atom": 5.0, "band_gap_eV": 0.0, "states_at_fermi_level_per_eV_per_atom": 1.04, "unenhanced_sommerfeld_coefficient_mJ_per_K2_per_mol_of_atoms": 2.46, "density_g_per_cm3": 10.64, "volume_Å3_per_atom": 12.23, "magnetic_order": "ferromagnetic", "kind_of_order_is_decided_in_this_method": true, "net_moment_μB_per_formula_unit": 8.83, "dimensions_of_bonding": 3, "is_polar": false, "nearest_neighbours_Å": {"Co–Rh": 2.51, "Ni–Ni": 2.52}, "neighbours": {"Co": "4 Rh at 2.51 Å and 8 Ni at 2.57 Å [cuboctahedron]", "Ni": "4 Ni (2 at 2.52 and 2 at 2.65 Å), 6 Rh (4 at 2.56 and 2 at 2.60 Å) and 2 Co at 2.57 Å [cuboctahedron]", "Rh": "1 Co at 2.51 Å, 6 Ni (4 at 2.56 and 2 at 2.60 Å) and 5 Rh (4 at 2.66 and 1 at 2.71 Å) [cuboctahedron]"}, "shortest_distances_of_other_pairs_Å": {"Co–Co": 3.69}, "lowest_mixture_of_other_formulas": [{"formula": "Ni4Rh", "space_group": "I4/m", "share_of_atoms": 0.556, "formation_energy_eV_per_atom": -0.002, "structure_is_from": "Alexandria"}, {"formula": "Rh", "share_of_atoms": 0.238}, {"formula": "Co7Rh6", "space_group": "R-3m", "share_of_atoms": 0.206, "formation_energy_eV_per_atom": -0.029, "structure_is_from": "our own calculations"}], "energy_above_that_mixture_meV_per_atom": 22}, "structure": {"cell": {"a": 7.723, "c": 3.692}, "sites": [["Co", "2a", 0, 0, 0], ["Ni", "8h", 0.3368, 0.3368, 0], ["Rh", "8i", 0.3246, 0, 0]], "relaxed_in": "r²SCAN", "before_relaxation": {"source": "a calculated one from the Alexandria database", "space_group": "I4/mmm", "cell": {"a": 7.785, "c": 3.727}, "sites": [["Co", "2a", 0, 0, 0], ["Ni", "8h", 0.3371, 0.3371, 0], ["Rh", "8i", 0.3253, 0, 0]]}}, "run_times": {"relaxation_and_ground_state": ["The learned potential PET-OMat, first guess at the structure, which DFT may not use (9 atoms): 14 s on 4 vCPUs (AMD EPYC).", "r²SCAN single point, 8 runs (9 atoms): from 7 s (375 k-points, light settings) to 18 s (640 k-points, spin-polarised, light settings) on 4 vCPUs (AMD EPYC), summing to 1.8 min.", "r²SCAN single point, 9 runs (spin-polarised): from 11 s (18 atoms, 324 k-points, light settings) to 41 s (36 atoms, 160 k-points, light settings) on 16 vCPUs (AMD EPYC), summing to 2.9 min.", "r²SCAN relaxation, 5 runs (spin-polarised): from 11 s (18 atoms, 180 k-points, 5 steps) to 59 s (18 atoms, 192 k-points, 5 steps) on 16 vCPUs (AMD EPYC), summing to 2.2 min.", "r²SCAN single point with band energies (9 atoms, 1,029 k-points, bands at 229 k-points, spin-polarised): 25 s on 16 vCPUs (AMD EPYC).", "Together these used 97 vCPU-minutes."]}}